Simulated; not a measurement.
{"series": "The ions of Ru(allyl)₂₋ₙBrₙ, in the gas", "what_changes": "the number of allyl ligands that Br replaces, n", "about": "These values are gathered from the members' own records, and the series may have further members that aren't given here. A pair of members is compared in the methods that have both. The methods disagree on it if two put it in opposite orders, each by more than any stated margin, and it's otherwise too close to tell if one is within that margin. Signs are counted likewise. A percentage is null where the mean size is within the margin. Agreement between methods doesn't show that they're right.", "quantities": [{"quantity": "the vertical ionisation energy, in eV", "methods_and_checks": ["Single points in PySCF, in a triple-zeta basis with diffuse functions (quadruple zeta for CCSD(T)), on ωB97X-D3(BJ) structures, with a shared spin–orbit shift and, unless the value is vertical, zero-point energy. A member may never have been made. The check that follows covers only the members that are marked as within it. On 24 measured vertical ionisation energies of transition metals' compounds (d⁰ and d¹⁰ halides and oxides, metallocenes and two carbonyls), ωB97M-V is off by a mean of 0.22 eV (2.3%), which passes the limit of 5% that was set beforehand, as do its trends."], "members": [{"member": "Ru(allyl)2", "note": "The triplet of Ru(allyl)2 lies too close to its singlet to be sure of its spin.", "ωB97M-V": 6.97, "PBE0-D3(BJ)": 6.92, "r²SCAN-D4": 6.95, "B2GP-PLYP-D3(BJ)": 7.08, "CCSD(T)": 7.12}, {"member": "Ru(allyl)Br", "ωB97M-V": 8.23, "PBE0-D3(BJ)": 8.06, "r²SCAN-D4": 7.93, "B2GP-PLYP-D3(BJ)": 8.25, "CCSD(T)": 8.21}, {"member": "RuBr2", "ωB97M-V": 9.9, "PBE0-D3(BJ)": 9.49, "r²SCAN-D4": 9.27, "B2GP-PLYP-D3(BJ)": 9.5, "CCSD(T)": 9.58}], "agreement": {"margin": 0.05, "all methods": {"on_each_member's_sign": {"agree": 3, "disagree": 0}, "on_each_pair's_order": {"agree": 3, "disagree": 0}}, "PBE0-D3(BJ) against ωB97M-V": {"on_each_member's_sign": {"agree": 3, "disagree": 0}, "on_each_pair's_order": {"agree": 3, "disagree": 0}, "mean_difference": -0.21, "mean_absolute_difference_as_percent_of_the_mean_size": 2.5, "mean_absolute_difference_in_changes_between_members_as_percent_of_their_mean_size": 12.3}, "r²SCAN-D4 against ωB97M-V": {"on_each_member's_sign": {"agree": 3, "disagree": 0}, "on_each_pair's_order": {"agree": 3, "disagree": 0}, "mean_difference": -0.317, "mean_absolute_difference_as_percent_of_the_mean_size": 3.8, "mean_absolute_difference_in_changes_between_members_as_percent_of_their_mean_size": 20.8}, "B2GP-PLYP-D3(BJ) against ωB97M-V": {"on_each_member's_sign": {"agree": 3, "disagree": 0}, "on_each_pair's_order": {"agree": 3, "disagree": 0}, "mean_difference": -0.09, "mean_absolute_difference_as_percent_of_the_mean_size": 2.1, "mean_absolute_difference_in_changes_between_members_as_percent_of_their_mean_size": 17.4}, "CCSD(T) against ωB97M-V": {"on_each_member's_sign": {"agree": 3, "disagree": 0}, "on_each_pair's_order": {"agree": 3, "disagree": 0}, "mean_difference": -0.0633, "mean_absolute_difference_as_percent_of_the_mean_size": 2.0, "mean_absolute_difference_in_changes_between_members_as_percent_of_their_mean_size": 16.0}}}, {"quantity": "the adiabatic ionisation energy, in eV", "methods_and_checks": ["Single points in PySCF, in a triple-zeta basis with diffuse functions (quadruple zeta for CCSD(T)), on ωB97X-D3(BJ) structures, with a shared spin–orbit shift and, unless the value is vertical, zero-point energy. A member may never have been made. Each ion has the lowest form that any start reached. Other isomers weren't searched for, and may lie lower. The check that follows covers only the members that are marked as within it. On 23 measured adiabatic ionisation energies of transition metals' compounds (small oxides, carbonyls, Cp compounds and three monofluorides), ωB97M-V is off by a mean of 0.22 eV (2.9%), which passes the limit of 5% that was set beforehand, as do its trends."], "members": [{"member": "Ru(allyl)2", "note": "The triplet of Ru(allyl)2 lies too close to its singlet to be sure of its spin.", "ωB97M-V": 6.47, "PBE0-D3(BJ)": 6.48, "r²SCAN-D4": 6.52, "B2GP-PLYP-D3(BJ)": 6.61, "CCSD(T)": 6.65}, {"member": "Ru(allyl)Br", "note": "The methods disagree on the spin of Ru(allyl)Br⁺: the doublet is lower in B2GP-PLYP-D3(BJ), by up to 0.09 eV. The relaxed Ru(allyl)Br⁺ is taken as the quartet in every method.", "ωB97M-V": 7.9, "PBE0-D3(BJ)": 7.78, "r²SCAN-D4": 7.69, "B2GP-PLYP-D3(BJ)": 7.94, "CCSD(T)": 7.91}, {"member": "RuBr2", "note": "The methods disagree on the spin of RuBr2⁺: the sextet is lower in r²SCAN-D4, by up to 0.02 eV. The relaxed RuBr2⁺ is taken as the quartet in every method.", "ωB97M-V": 9.41, "PBE0-D3(BJ)": 9.25, "r²SCAN-D4": 9.03, "B2GP-PLYP-D3(BJ)": 9.21, "CCSD(T)": 9.34}], "agreement": {"margin": 0.05, "all methods": {"on_each_member's_sign": {"agree": 3, "disagree": 0}, "on_each_pair's_order": {"agree": 3, "disagree": 0}}, "PBE0-D3(BJ) against ωB97M-V": {"on_each_member's_sign": {"agree": 3, "disagree": 0}, "on_each_pair's_order": {"agree": 3, "disagree": 0}, "mean_difference": -0.09, "mean_absolute_difference_as_percent_of_the_mean_size": 1.2, "mean_absolute_difference_in_changes_between_members_as_percent_of_their_mean_size": 5.8}, "r²SCAN-D4 against ωB97M-V": {"on_each_member's_sign": {"agree": 3, "disagree": 0}, "on_each_pair's_order": {"agree": 3, "disagree": 0}, "mean_difference": -0.18, "mean_absolute_difference_as_percent_of_the_mean_size": 2.7, "mean_absolute_difference_in_changes_between_members_as_percent_of_their_mean_size": 14.6}, "B2GP-PLYP-D3(BJ) against ωB97M-V": {"on_each_member's_sign": {"agree": 3, "disagree": 0}, "on_each_pair's_order": {"agree": 3, "disagree": 0}, "mean_difference": -0.00667, "mean_absolute_difference_as_percent_of_the_mean_size": 1.6, "mean_absolute_difference_in_changes_between_members_as_percent_of_their_mean_size": 11.6}, "CCSD(T) against ωB97M-V": {"on_each_member's_sign": {"agree": 3, "disagree": 0}, "on_each_pair's_order": {"agree": 3, "disagree": 0}, "mean_difference": 0.04, "mean_absolute_difference_as_percent_of_the_mean_size": 1.1, "mean_absolute_difference_in_changes_between_members_as_percent_of_their_mean_size": 8.5}}}, {"quantity": "the adiabatic electron affinity, in eV", "methods_and_checks": ["Single points in PySCF, in a triple-zeta basis with diffuse functions (quadruple zeta for CCSD(T)), on ωB97X-D3(BJ) structures, with a shared spin–orbit shift and, unless the value is vertical, zero-point energy. A member may never have been made. Each ion has the lowest form that any start reached. Other isomers weren't searched for, and may lie lower. The check that follows covers only the members that are marked as within it. On 36 measured adiabatic electron affinities of transition metals' compounds (mostly oxides and carbonyls, with only two halides), ωB97M-V is off by a mean of 0.20 eV (9.8%), which passes the limit of 12% that was set beforehand, as do its trends."], "members": [{"member": "Ru(allyl)2", "note": "The triplet of Ru(allyl)2 lies too close to its singlet to be sure of its spin.", "ωB97M-V": 1.12, "PBE0-D3(BJ)": 1.1, "r²SCAN-D4": 1.15, "B2GP-PLYP-D3(BJ)": 1.17, "CCSD(T)": 1.17}, {"member": "Ru(allyl)Br", "ωB97M-V": 1.8, "PBE0-D3(BJ)": 1.68, "r²SCAN-D4": 1.67, "B2GP-PLYP-D3(BJ)": 1.88, "CCSD(T)": 1.88}, {"member": "RuBr2", "ωB97M-V": 2.9, "PBE0-D3(BJ)": 2.61, "r²SCAN-D4": 2.58, "B2GP-PLYP-D3(BJ)": 2.8, "CCSD(T)": 2.8}], "agreement": {"margin": 0.05, "all methods": {"on_each_member's_sign": {"agree": 3, "disagree": 0}, "on_each_pair's_order": {"agree": 3, "disagree": 0}}, "PBE0-D3(BJ) against ωB97M-V": {"on_each_member's_sign": {"agree": 3, "disagree": 0}, "on_each_pair's_order": {"agree": 3, "disagree": 0}, "mean_difference": -0.143, "mean_absolute_difference_as_percent_of_the_mean_size": 7.4, "mean_absolute_difference_in_changes_between_members_as_percent_of_their_mean_size": 15.2}, "r²SCAN-D4 against ωB97M-V": {"on_each_member's_sign": {"agree": 3, "disagree": 0}, "on_each_pair's_order": {"agree": 3, "disagree": 0}, "mean_difference": -0.14, "mean_absolute_difference_as_percent_of_the_mean_size": 8.2, "mean_absolute_difference_in_changes_between_members_as_percent_of_their_mean_size": 19.7}, "B2GP-PLYP-D3(BJ) against ωB97M-V": {"on_each_member's_sign": {"agree": 3, "disagree": 0}, "on_each_pair's_order": {"agree": 3, "disagree": 0}, "mean_difference": 0.01, "mean_absolute_difference_as_percent_of_the_mean_size": 4.0, "mean_absolute_difference_in_changes_between_members_as_percent_of_their_mean_size": 10.1}, "CCSD(T) against ωB97M-V": {"on_each_member's_sign": {"agree": 3, "disagree": 0}, "on_each_pair's_order": {"agree": 3, "disagree": 0}, "mean_difference": 0.01, "mean_absolute_difference_as_percent_of_the_mean_size": 4.0, "mean_absolute_difference_in_changes_between_members_as_percent_of_their_mean_size": 10.1}}}, {"quantity": "the peak of the total cross section for ionisation by electrons, in Å²", "methods_and_checks": ["The binary-encounter-Bethe (BEB) model, on PySCF's Hartree–Fock orbitals with its threshold moved to DFT's ionisation energy, or on G₀W₀'s levels from ωB97X-D3(BJ). Both have core potentials beyond Ne. On 1 measured peak cross section of a transition metal's compound, BEB on Hartree–Fock's levels is off by 0.30 Å² (2.0%), but that is too few to judge."], "members": [{"member": "Ru(allyl)2", "note": "The triplet of Ru(allyl)2 lies too close to its singlet to be sure of its spin.", "BEB on Hartree–Fock's levels": 21.5, "BEB on G₀W₀'s levels": 25.0}, {"member": "Ru(allyl)Br", "BEB on Hartree–Fock's levels": 16.2, "BEB on G₀W₀'s levels": 18.9}, {"member": "RuBr2", "BEB on Hartree–Fock's levels": 12.4, "BEB on G₀W₀'s levels": 14.2}], "agreement": {"BEB on G₀W₀'s levels against BEB on Hartree–Fock's levels": {"on_each_member's_sign": {"agree": 3, "disagree": 0}, "on_each_pair's_order": {"agree": 3, "disagree": 0}, "mean_difference": 2.67, "mean_absolute_difference_as_percent_of_the_mean_size": 16.0, "mean_absolute_difference_in_changes_between_members_as_percent_of_their_mean_size": 18.7}}}, {"quantity": "the mean static electronic polarisability, in Å³", "methods_and_checks": ["ωB97M-V without its VV10 term, in PySCF, with all electrons in x2c-TZVPPall and diffuse functions. The polarisability is the electronic part alone, from the dipole in small static fields. The check that follows covers only the members that are marked as within it. On 16 measured polarisabilities (of hydrides, halides, three metallocenes and OsO4), ωB97M-V is off by a mean of 0.31 Å³ (3.6%), which passes the limit of 6% that was set beforehand, as do its trends."], "members": [{"member": "Ru(allyl)2", "note": "The triplet of Ru(allyl)2 lies too close to its singlet to be sure of its spin.", "ωB97M-V": 16.3}, {"member": "Ru(allyl)Br", "ωB97M-V": 14.3}, {"member": "RuBr2", "ωB97M-V": 12.6}]}]}